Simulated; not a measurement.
{"formula": "Rb3RuH7", "space_group": "Fmm2", "property": "relaxed structure and formation energy", "method": {"name": "r²SCAN", "program": "our DFT code", "known_error": "On compounds other than oxides and halides in our tests, it missed measured formation enthalpies by 0.06 eV per atom and volumes by 1.6% on average. Its competing phases and elements may have used any of our builds. Put on one zero, their energies agreed within 0.13 meV per atom in nine of ten, but about one magnetic run in fifty ended in another state."}, "notes": ["A learned potential took the relaxation's first steps, and DFT finished it. No distortion of lower symmetry was looked for, except any that an order of spins or orbitals brings, so the crystal may be unstable against one.", "The hull is built from a list of measured and predicted phases of these elements, in the same method. Most of those were relaxed by a learned potential and then loosely by DFT, which in a few left the potential's cell as it was.", "In our tests the cohesive energies of 22 transition metals missed by 0.4 eV per atom on average, and a compound carries its elements' errors in proportion.", "The formation energy leaves out zero-point energy, which matters with so much hydrogen.", "A label such as Rb1 counts that element's sites, in the structure's order.", "The formation energy is relative to bcc Rb, hcp Ru and H₂ molecules.", "The gap in r²SCAN is typically 20 to 30% too narrow, by our tests."], "values": {"formation_energy_eV_per_atom": -0.315, "energy_above_hull_meV_per_atom": 0, "cohesive_energy_eV_per_atom": 2.58, "band_gap_eV": 2.94, "gap_is_direct": false, "least_direct_gap_eV": 2.97, "density_g_per_cm3": 3.57, "volume_Å3_per_atom": 15.43, "magnetic_order": "none", "dimensions_of_bonding": 3, "is_polar": true, "nearest_neighbours_Å": {"Ru–H": 1.64, "Rb–H": 2.71}, "neighbours": {"Rb1": "7 H at 2.71 to 2.91 Å", "Rb2": "10 H at 2.72 to 3.20 Å", "Ru": "7 H at 1.64 to 1.73 Å [RuH₇ pentagonal bipyramid]", "H1": "1 Ru at 1.68 Å and 5 Rb (1 at 2.71 and 4 at 3.20 Å)", "H2": "1 Ru at 1.73 Å and 5 Rb (1 at 2.89, 2 at 3.06 and 2 at 3.11 Å)", "H3 and H4": "1 Ru at 1.64 to 1.66 Å and 3 Rb at 2.72 to 2.93 Å"}, "shortest_distances_of_other_pairs_Å": {"Rb–Rb": 3.76, "Rb–Ru": 3.79}, "lowest_mixture_of_other_formulas": [{"formula": "Rb4RuH6", "space_group": "R-3c", "share_of_atoms": 0.75, "formation_energy_eV_per_atom": -0.236, "structure_is_by_analogy": true}, {"formula": "H2", "share_of_atoms": 0.227}, {"formula": "Ru", "share_of_atoms": 0.023}], "energy_above_that_mixture_meV_per_atom": -138}, "structure": {"cell": {"a": 8.659, "b": 9.222, "c": 8.499}, "sites": [["Rb", "4a", 0, 0, 0], ["Rb", "8b", 0.25, 0.25, 0.2385], ["Ru", "4a", 0, 0, 0.4839], ["H", "4a", 0, 0, 0.6811], ["H", "8c", 0, 0.1873, 0.4841], ["H", "8d", 0.1072, 0, 0.325], ["H", "8d", 0.1848, 0, 0.5373]], "relaxed_in": "r²SCAN", "before_relaxation": {"source": "a calculated one from the Alexandria database", "space_group": "Fmm2", "cell": {"a": 8.636, "b": 9.217, "c": 8.492}, "sites": [["Rb", "4a", 0, 0, 0], ["Rb", "8b", 0.25, 0.25, 0.2395], ["Ru", "4a", 0, 0, 0.4853], ["H", "4a", 0, 0, 0.6837], ["H", "8c", 0, 0.1886, 0.4858], ["H", "8d", 0.1084, 0, 0.3249], ["H", "8d", 0.1866, 0, 0.5393]]}}, "repeats": [{"of": "relaxation and ground state", "report": ["VASP relaxed Rb₃RuH₇ again in r²SCAN, from our DFT code's structure but with its own starting spins, with VASP's own PAW files and energies of the elements. Our DFT code's values are in brackets.", "It has space group Fmm2, with a = 8.667 Å (8.659 Å), b = 9.228 Å (9.222 Å), c = 8.507 Å (8.499 Å), and no atom shifted by more than 0.002 Å within the cell.", "Formation energy: −0.316 eV per atom (−0.315).", "Volume: 15.46 Å³ per atom (15.43).", "Gap: 2.94 eV (2.94)."], "run_times": {"this_calculation": ["The learned potential PET-OMat, finite-difference Hessian to precondition DFT's relaxation (11 atoms): 8 s on 4 vCPUs (AMD EPYC)."]}}], "notes_on_the_results": {"notes": ["Another structure of this formula, one built by analogy with a form of Na₃RuH₇, in space group P4_2/mnm, lies 4 meV per atom below the crystal, which counts as a tie, and its volume is about 12% larger.", "The relaxed crystal is itself among the listed phases, one from Alexandria.", "No moments survive from a start with parallel spins.", "The band gap is indirect, from the zone-boundary point k = (0, 0, 1) to the zone-boundary point k = (0, 1, 0). The least direct gap lies at the zone-boundary point k = (0, 1, 0). Here k is in the reciprocal axes of the conventional cell."]}, "run_times": {"relaxation_and_ground_state": ["The learned potential PET-MAD, first guess at the structure, which DFT may not use (11 atoms): 13 s on 4 vCPUs (Intel Xeon).", "Our DFT code, r²SCAN single point, 2 runs (11 atoms): 11 s (6×6×6 k-mesh) and 16 s (4×4×4 k-mesh, spin-polarised) on 4 vCPUs (AMD EPYC).", "Our DFT code, r²SCAN relaxation (11 atoms, 4×4×4 k-mesh, 5 steps): 13 s on 4 vCPUs (AMD EPYC).", "Our DFT code, r²SCAN single point with band energies, 2 runs (11 atoms, 4×4×4 k-mesh): 14 s (bands at 40 k-points) and 15 s (bands at 87 k-points) on 4 vCPUs.", "Together these used 5.5 vCPU-minutes."]}}